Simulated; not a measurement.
{"formula": "Ba(OH)I·4H2O", "space_group": "P-1", "property": "Bader charges", "method": {"name": "r²SCAN+rVV10, with Bader's analysis of the density", "program": "our DFT code", "known_error": "In our tests on over 100 crystals, our DFT code's and VASP's mean charges of an element differed by 0.01 e in the median, and by about 0.3 e at most, in perchlorates, where our DFT code's match a calculation with all the electrons."}, "notes": ["Sites are numbered by element in the order of the structure's list, and are given only where an element's atoms differ by 0.05 e or more.", "A Bader charge is not an oxidation state: in a salt it's usually smaller, and in an alloy it also counts how the atoms share the space.", "Our own script averages the atoms' charges, and gives any maximum of the density on a bond between two like atoms of a non-metal or metalloid to those atoms.", "The values leave out spin–orbit coupling.", "The remaining notes are on the crystal's structure and ground state.", "The gap in r²SCAN+rVV10 is typically 20 to 30% too narrow, by our tests.", "With spin–orbit coupling a gap in r²SCAN+rVV10 is usually too narrow, so it needn't be nearer the real one than the gap without."], "values": {"mean_charges_e": {"Ba": 1.68, "O": -1.28, "H": 0.6, "I": -0.72}, "charges_of_unlike_sites_e": {"H1": 0.58, "H2": 0.58, "H3": 0.58, "H4": 0.64, "H5": 0.64, "H6": 0.64, "H7": 0.64, "H8": 0.54, "H9": 0.59}, "mean_basin_volumes_Å3": {"Ba": 23.9, "O": 17.4, "H": 2.3, "I": 53.0}}, "structure": {"cell": {"a": 6.23, "b": 8.002, "c": 8.017, "alpha": 90.59, "beta": 107.17, "gamma": 90.56}, "sites": [["Ba", "2i", 0.1742, 0.0402, 0.2804], ["O", "2i", 0.159, 0.8455, 0.571], ["O", "2i", 0.1859, 0.8377, 0.9948], ["O", "2i", 0.2118, 0.1741, 0.8356], ["O", "2i", 0.4423, 0.1636, 0.603], ["O", "2i", 0.4921, 0.1821, 0.1502], ["H", "2i", 0.1297, 0.7301, 0.5309], ["H", "2i", 0.1476, 0.2856, 0.8231], ["H", "2i", 0.1609, 0.7239, 0.0264], ["H", "2i", 0.297, 0.8395, 0.6757], ["H", "2i", 0.3156, 0.8293, 0.9426], ["H", "2i", 0.3226, 0.1723, 0.9574], ["H", "2i", 0.3596, 0.1678, 0.6916], ["H", "2i", 0.4712, 0.2998, 0.1698], ["H", "2i", 0.5035, 0.276, 0.6033], ["I", "2i", 0.1667, 0.4978, 0.2855]], "relaxed_in": "r²SCAN+rVV10", "starting_structure": "a measured one from the Crystallography Open Database"}, "ground_state": {"method": "r²SCAN+rVV10", "program": "our DFT code", "energy_above_hull_meV_per_atom": 0, "magnetic_order": "none"}, "notes_on_the_results": {"notes": ["The basins leave out 3% of the cell, where the density is under 0.001 electrons per bohr³."]}, "run_times": {"this_property": ["Our DFT code, r²SCAN+rVV10 single point with Bader charges (32 atoms, 120 k-points): 26 s on 16 vCPUs (AMD EPYC)."]}}